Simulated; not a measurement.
{"formula": "Dy2OS2", "space_group": "P2_1/c", "property": "orbital make-up of the electronic states", "method": {"name": "r²SCAN, with Löwdin's projections of the states", "program": "our DFT code", "known_error": "In our tests on 61 crystals, our DFT code and VASP agreed within 0.05 eV on a centre and 1 point on a share nine times in ten, but another choice of orbitals often changes a share by 10 to 60% of itself, and typically moves a centre by 0.1 eV, or by 0.3 for an early metal's d and 0.7 for a metal's p."}, "notes": ["Our DFT code projects the states on free atoms' orbitals, made orthogonal by Löwdin's method, and our own script averages over energy, so counts and shares are approximate.", "A shell's centre is the mean energy of the middle 80% of its filled states, over all its element's atoms, and its marks are the means around their 10% and 90% points. Its count includes its share of the bonds, so a formally empty shell has one too.", "What a shell has below the lowest energy that is counted, as in the 2s bands of N, O and F, is left out, so its count can be short.", "Energies are from the valence-band top, and states are counted down to −12 eV. A shell may have gaps between its marks, so its centre is a mean and needn't be a level. Weight in a distant band can pull a mark far out, and the centre too.", "The shares of the highest filled and the lowest empty state are means over any states that are degenerate with them. Those within 0.3 eV can differ, since a flatter band nearby can outweigh that state.", "The rest of the states lies in shells that aren't named, such as most elements' outer s, or in no orbital, as between the atoms. Most metals' empty p shells aren't projected on, so their neighbours' counts and shares take in part of that weight.", "The d shell of Dy is wide enough to take in part of the neighbours' states, so its weight in the filled states can be too high.", "The remaining notes are on the crystal's structure and ground state.", "Dy is calculated as trivalent, with its 4f electrons held in the core, so their moment and levels are left out. Its PAW file is pslibrary's, regenerated with an added f projector that was set by agreement with VASP.", "The gap in r²SCAN is usually too narrow, but the 4f levels that are left out, above all Pr's and Tb's, can really lie inside a wide gap, and make the real one narrower still."], "structure": {"cell": {"a": 8.256, "b": 6.879, "c": 6.849, "beta": 99.44}, "sites": [["Dy", "4e", 0.0763, 0.1434, 0.3218], ["Dy", "4e", 0.3613, 0.5539, 0.2497], ["O", "4e", 0.1166, 0.0871, 0.6498], ["S", "4e", 0.1801, 0.6344, 0.5754], ["S", "4e", 0.4236, 0.2229, 0.4697]], "relaxed_in": "r²SCAN", "starting_structure": "a measured one from the Crystallography Open Database"}, "values": {"filled_shells": {"Dy 5d": {"electrons_per_atom": 1.6, "centre_eV": -3.23, "lower_mark_eV": -9.5, "upper_mark_eV": -1.0}, "O 2p": {"electrons_per_atom": 4.9, "centre_eV": -3.15, "lower_mark_eV": -4.2, "upper_mark_eV": -1.5}, "S 3p": {"electrons_per_atom": 4.8, "centre_eV": -1.78, "lower_mark_eV": -3.5, "upper_mark_eV": -0.5}}, "shares_within_0.3_eV_of_the_valence_band_top_percent": {"S 3p": 85, "Dy 5d": 7, "O 2p": 5, "the rest": 2}, "shares_within_0.3_eV_of_the_conduction_band_bottom_percent": {"Dy 5d": 82, "S 3p": 6, "O 2p": 2, "the rest": 9}, "shares_of_the_highest_filled_state_percent": {"S 3p": 86, "O 2p": 7, "Dy 5d": 6, "the rest": 2}, "shares_of_the_lowest_empty_state_percent": {"Dy 5d": 86, "S 3p": 5, "O 2p": 2, "the rest": 7}}, "ground_state": {"method": "r²SCAN", "program": "our DFT code", "energy_above_hull_meV_per_atom": 9, "magnetic_order_without_4f_moments": "none"}, "run_times": {"this_property": ["Our DFT code, r²SCAN single point with density of states (20 atoms, 48 k-points, 448-point k-mesh for the density of states): 43 s on 16 vCPUs (AMD EPYC)."]}}